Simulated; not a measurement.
{"material": "amorphous SiO₂/largely crystalline HfO₂ with an oxide layer of 50% Dy and 50% Ga", "family": "dipole layers between amorphous silica and largely crystalline hafnia", "design": {"dopant": "Ga", "codopant": "Dy", "share": 50}, "added_cations_1e14_per_cm2": {"Dy": 3.63, "Ga": 3.63}, "method": "Learned potentials made this structure. NEP89 quenched the two films, and PET-MAD relaxed them, and then, with every mass set to 25 u, melted the middle of the stack at 5000 K, held it at 3200 K for 4.5 ps, cooled it to 1400 K in 9 ps and then to 100 K, and relaxed it. r²SCAN in our DFT code at 500 eV (PAW, Γ point, dipole correction) then relaxed it for up to 12 steps, towards 0.12 eV/Å. Atoms tagged 0 stayed where the potentials put them, and those tagged 2 moved as one body. The undoped stacks' and crystalline oxides' values were calculated beforehand in our DFT code, with the same PAW files. A threshold shift is the vacuum step of a blank, which is the same stack with a layer of HfO₂, less this stack's. The learned potential is poor for open 4f shells, so it melted Y in place of Dy, and only the DFT relaxation tells the two apart. There Dy is trivalent, with its 4f electrons held in the core, so their levels are left out of the gap.", "check_against_measurements": "This method missed its check: for six elements, differences between mean shifts were 0.32 V off, where 0.25 was allowed and predicting no change gives 0.44. That supports a large change's direction, and not its size. The other quantities are unchecked. Measured with Dy alone, in other stacks: about −0.25 V from a 1 nm cap, of which an unknown share reached the interface (Van Elshocht et al., Journal of Vacuum Science and Technology B 27, 209, 2009). No measured shift was compared for Ga.", "limits": "There is no silicon channel, gate metal or fixed charge, and the layer was put at the interface by hand. The potentials have no explicit long-range electrostatics. PET-MAD's energies favour large dipoles more than r²SCAN's do, so it probably exaggerates differences between layers. The slab's free faces can set its gap. The melt's height is fixed by an assumed volume for each oxide, which the added thickness mostly repeats.", "note": "This is one small glass. Its step scatters from glass to glass by 0.6 to 1.2 V, depending on the layer, so only the mean of many is a prediction. A state's shares are as our DFT code divides it among the atoms, and another division would give other shares.", "caution": "Some of these results are doubtful; see the notes after them.", "zero_of_the_shifts": "The blank only adds HfO₂ to HfO₂, which should shift nothing, yet its vacuum step lies 0.26 ± 0.05 V from that of the stack with no layer, for an unknown cause. So the zero of these shifts is unsure by about that much, and those from the blank were mostly more negative than the measured ones. This layer's mean shift is negative from the blank and positive from the stack with no layer, so the calculation doesn't show which way it moves a threshold.", "threshold_shift_of_all_cells_V": {"mean": -0.204, "standard_error": 0.069, "cells": 127, "mean_from_the_stack_with_no_layer": 0.061}, "r2SCAN": {"vacuum_step_hafnia_less_silica_eV": -1.95, "slab_gap_eV": 3.929, "highest_filled_state_shares": {"Si": 0.03, "O": 0.94, "Hf": 0.0, "Dy": 0.02, "Ga": 0.01}, "lowest_empty_state_shares": {"Si": 0.0, "O": 0.39, "Hf": 0.6, "Dy": 0.0, "Ga": 0.01}, "threshold_shift_V": 0.531, "largest_force_left_eV_per_angstrom": 0.119, "dopants": {"Dy": {"effective_coordination_number": 5.44, "oxygen_bond_angstrom": 2.285, "share_of_its_oxygens_on_Si": 0.6, "share_of_its_oxygens_on_Hf": 0.4}, "Ga": {"effective_coordination_number": 3.9, "oxygen_bond_angstrom": 1.847, "share_of_its_oxygens_on_Si": 0.2, "share_of_its_oxygens_on_Hf": 0.8}}, "Si_O_Si_bridges": 43, "oxygens_on_one_Si": 10, "O_O_bonds": 0}, "structure_from_the_learned_potentials": {"cell_angstrom": [10.5, 10.5, 29.0], "elements": "Si O O Si Si Si Si O O Si Si O Si O O O O O O Si O O Si O O O O Si O Si O Si O O O O O O Si O O O Si O Si O Si Si O Si O Si Si O O Si O O O O O O O Si O Si O O O O O O O O O Hf Hf Hf O O O Hf O Hf O Hf O Hf Hf Hf O O O Hf O O Hf Hf O O Hf Hf O O O Hf O O Hf O O Hf O O O O O Hf Hf O O Hf O O Hf O O Hf Hf O O O O O O O O O O O Hf O O O O O O O O Dy Ga O Ga Dy O Dy O O Ga Ga Dy O O O", "tags": "00011000001101010111011001100101111101110100111110001101111001001010101012121222221222212211211211212121112211121121212211221222211121121121112211111111111111111111", "positions_angstrom": [[0.76, 0.581, 5.926], [4.452, 4.374, 8.092], [8.65, 3.185, 6.815], [4.391, 5.252, 11.373], [9.591, 4.706, 10.574], [4.683, 7.5, 6.626], [5.706, 1.906, 6.019], [0.191, 9.733, 6.633], [2.17, 0.05, 5.274], [8.631, 1.666, 6.226], [8.18, 7.141, 10.814], [2.414, 5.942, 9.032], [9.533, 9.768, 7.775], [1.68, 4.093, 13.756], [4.379, 6.017, 6.013], [3.463, 4.179, 10.609], [1.183, 1.844, 6.851], [3.745, 2.363, 12.555], [0.356, 4.267, 11.501], [9.552, 1.001, 13.232], [5.341, 3.475, 5.754], [5.45, 10.004, 9.436], [7.186, 4.811, 12.262], [3.704, 10.429, 7.529], [3.813, 7.754, 7.981], [2.761, 0.246, 11.633], [9.547, 6.308, 10.6], [9.352, 4.511, 7.419], [2.787, 3.875, 6.115], [2.788, 5.237, 14.053], [4.206, 8.718, 5.635], [0.131, 4.025, 13.104], [10.057, 9.942, 9.303], [6.916, 4.201, 13.744], [10.468, 2.414, 13.308], [6.138, 8.932, 11.889], [7.197, 1.58, 5.476], [8.75, 8.581, 11.222], [3.119, 4.466, 9.08], [8.308, 4.053, 11.348], [8.646, 0.603, 7.469], [4.439, 6.602, 10.459], [1.56, 3.396, 7.063], [2.054, 3.38, 8.608], [3.338, 7.235, 9.417], [5.506, 0.903, 11.659], [2.445, 9.084, 11.595], [3.952, 1.364, 11.316], [2.169, 6.582, 14.688], [7.62, 7.162, 7.774], [9.89, 1.242, 5.233], [4.726, 0.668, 8.559], [6.254, 10.158, 10.861], [7.692, 0.177, 10.37], [8.622, 8.436, 7.771], [9.16, 10.037, 10.656], [7.32, 7.011, 9.398], [3.963, 1.58, 9.702], [5.798, 4.514, 11.477], [9.582, 4.357, 9.015], [0.354, 4.46, 6.784], [10.128, 5.143, 16.404], [4.675, 0.869, 5.299], [4.265, 4.461, 6.468], [9.849, 0.533, 11.696], [3.661, 10.243, 5.904], [2.656, 8.516, 10.094], [8.454, 5.859, 7.19], [2.55, 10.166, 14.592], [5.608, 1.663, 7.636], [8.029, 1.302, 13.554], [6.298, 7.531, 6.887], [9.97, 5.026, 19.933], [6.556, 1.595, 23.765], [4.914, 8.639, 20.106], [5.118, 1.594, 22.239], [3.802, 10.378, 19.424], [10.374, 5.09, 22.235], [6.23, 10.343, 21.952], [9.001, 5.088, 23.703], [3.705, 6.85, 21.76], [10.368, 1.594, 22.236], [6.763, 2.44, 16.015], [5.116, 8.595, 22.245], [3.703, 10.347, 21.757], [7.704, 10.342, 23.337], [8.963, 3.334, 21.752], [3.852, 6.988, 19.546], [7.706, 6.842, 23.337], [7.707, 3.339, 23.335], [2.371, 0.189, 17.658], [4.794, 8.049, 15.12], [3.745, 8.599, 23.717], [3.685, 3.269, 19.729], [7.712, 1.279, 19.128], [8.956, 6.844, 21.752], [3.977, 10.177, 15.935], [8.954, 10.257, 19.547], [1.304, 8.594, 23.764], [3.731, 4.79, 15.362], [2.454, 6.844, 23.342], [8.761, 3.178, 19.567], [6.239, 3.342, 21.944], [10.372, 10.493, 18.122], [10.455, 8.373, 16.095], [6.226, 2.041, 17.883], [0.99, 3.342, 21.944], [6.562, 5.09, 23.765], [1.083, 1.731, 18.46], [5.011, 1.627, 20.03], [7.279, 3.675, 18.389], [2.455, 3.342, 23.338], [2.509, 1.408, 19.843], [0.043, 6.948, 18.222], [0.983, 6.844, 21.951], [5.032, 7.113, 17.81], [0.981, 10.345, 21.951], [9.104, 6.928, 19.714], [2.451, 10.345, 23.341], [8.997, 8.594, 23.707], [2.625, 6.016, 17.947], [1.12, 8.893, 17.833], [3.746, 1.594, 23.713], [3.712, 3.34, 21.756], [3.681, 6.819, 16.241], [6.231, 6.845, 21.953], [1.31, 5.091, 23.764], [10.368, 8.595, 22.237], [5.123, 5.091, 22.24], [10.161, 8.673, 20.168], [3.808, 1.79, 15.33], [2.663, 8.484, 16.552], [8.953, 10.345, 21.75], [4.496, 3.184, 17.847], [5.017, 0.193, 17.726], [6.557, 8.593, 23.767], [10.135, 1.568, 20.116], [7.759, 6.524, 16.455], [1.304, 1.597, 23.766], [7.371, 6.207, 19.339], [0.806, 4.882, 18.054], [2.496, 8.569, 19.316], [3.75, 5.093, 23.709], [8.997, 1.589, 23.71], [7.411, 6.426, 12.077], [0.021, 0.128, 14.169], [0.98, 8.778, 12.109], [9.524, 4.833, 13.876], [3.76, 5.546, 12.826], [2.062, 1.521, 13.753], [3.416, 3.218, 16.369], [3.456, 8.44, 12.68], [9.568, 6.884, 16.503], [1.12, 8.642, 14.225], [8.028, 8.627, 18.642], [8.153, 4.298, 15.611], [1.808, 3.715, 19.36], [1.691, 3.112, 16.91], [5.078, 8.86, 13.406], [6.859, 7.254, 17.943], [5.995, 1.934, 13.899], [10.016, 3.114, 18.069], [4.526, 5.116, 20.107], [5.345, 10.402, 14.429]]}, "structure_after_r2SCAN": {"cell_angstrom": [10.5, 10.5, 29.0], "elements": "Si O O Si Si Si Si O O Si Si O Si O O O O O O Si O O Si O O O O Si O Si O Si O O O O O O Si O O O Si O Si O Si Si O Si O Si Si O O Si O O O O O O O Si O Si O O O O O O O O O Hf Hf Hf O O O Hf O Hf O Hf O Hf Hf Hf O O O Hf O O Hf Hf O O Hf Hf O O O Hf O O Hf O O Hf O O O O O Hf Hf O O Hf O O Hf O O Hf Hf O O O O O O O O O O O Hf O O O O O O O O Dy Ga O Ga Dy O Dy O O Ga Ga Dy O O O", "tags": "00011000001101010111011001100101111101110100111110001101111001001010101012121222221222212211211211212121112211121121212211221222211121121121112211111111111111111111", "positions_angstrom": [[0.76, 0.581, 5.926], [4.452, 4.374, 8.092], [8.65, 3.185, 6.815], [4.521, 5.237, 11.33], [9.684, 4.758, 10.555], [4.683, 7.5, 6.626], [5.706, 1.906, 6.019], [0.191, 9.733, 6.633], [2.17, 0.05, 5.274], [8.631, 1.666, 6.226], [8.233, 7.174, 10.793], [2.442, 5.94, 9.101], [9.533, 9.768, 7.775], [1.871, 4.191, 13.724], [4.379, 6.017, 6.013], [3.567, 4.16, 10.602], [1.183, 1.844, 6.851], [3.866, 2.388, 12.561], [0.502, 4.386, 11.442], [9.83, 1.045, 13.171], [5.341, 3.475, 5.754], [5.537, 10.026, 9.376], [7.31, 4.844, 12.285], [3.704, 10.429, 7.529], [3.813, 7.754, 7.981], [2.848, 0.272, 11.65], [9.604, 6.356, 10.551], [9.352, 4.511, 7.419], [2.787, 3.875, 6.115], [2.997, 5.311, 14.032], [4.206, 8.718, 5.635], [0.336, 4.086, 13.037], [10.117, 9.939, 9.274], [7.102, 4.244, 13.776], [10.728, 2.468, 13.179], [6.231, 8.909, 11.746], [7.197, 1.58, 5.476], [8.819, 8.608, 11.2], [3.134, 4.454, 9.092], [8.447, 4.091, 11.389], [8.646, 0.603, 7.469], [4.566, 6.57, 10.396], [1.56, 3.396, 7.063], [2.054, 3.38, 8.608], [3.409, 7.218, 9.428], [5.598, 0.903, 11.625], [2.559, 9.124, 11.596], [4.034, 1.376, 11.331], [2.438, 6.644, 14.736], [7.62, 7.162, 7.774], [9.89, 1.242, 5.233], [4.726, 0.668, 8.559], [6.344, 10.187, 10.786], [7.794, 0.231, 10.364], [8.622, 8.436, 7.771], [9.251, 10.055, 10.639], [7.343, 7.016, 9.402], [3.997, 1.574, 9.714], [5.922, 4.496, 11.508], [9.582, 4.357, 9.015], [0.354, 4.46, 6.784], [10.48, 5.177, 16.357], [4.675, 0.869, 5.299], [4.265, 4.461, 6.468], [10.022, 0.516, 11.649], [3.661, 10.243, 5.904], [2.805, 8.525, 10.124], [8.454, 5.859, 7.19], [2.839, 10.319, 14.692], [5.608, 1.663, 7.636], [8.315, 1.324, 13.535], [6.298, 7.531, 6.887], [10.436, 5.1, 19.819], [7.014, 1.685, 23.652], [5.38, 8.718, 20.001], [5.576, 1.684, 22.126], [4.24, 10.441, 19.34], [10.831, 5.179, 22.122], [6.688, 10.433, 21.839], [9.459, 5.178, 23.59], [4.162, 6.939, 21.646], [10.826, 1.684, 22.123], [7.126, 2.416, 15.918], [5.574, 8.685, 22.132], [4.16, 10.437, 21.644], [8.161, 10.432, 23.224], [9.42, 3.424, 21.638], [4.306, 7.061, 19.442], [8.164, 6.932, 23.224], [8.165, 3.429, 23.222], [2.828, 0.238, 17.634], [5.165, 7.978, 14.976], [4.203, 8.689, 23.604], [4.141, 3.356, 19.624], [8.163, 1.374, 19.039], [9.414, 6.934, 21.639], [4.376, 10.244, 15.884], [9.406, 10.347, 19.444], [1.762, 8.684, 23.651], [4.026, 4.836, 15.269], [2.911, 6.934, 23.228], [9.208, 3.254, 19.43], [6.697, 3.432, 21.831], [10.818, 10.574, 18.026], [10.86, 8.457, 16.078], [6.658, 2.082, 17.788], [1.448, 3.432, 21.831], [7.02, 5.18, 23.652], [1.553, 1.798, 18.372], [5.48, 1.733, 19.917], [7.796, 3.735, 18.138], [2.913, 3.432, 23.225], [2.981, 1.504, 19.771], [0.49, 7.0, 18.126], [1.44, 6.934, 21.838], [5.469, 7.184, 17.709], [1.438, 10.435, 21.838], [9.553, 7.009, 19.604], [2.909, 10.435, 23.228], [9.455, 8.684, 23.594], [3.058, 6.084, 17.904], [1.549, 8.95, 17.792], [4.204, 1.684, 23.6], [4.169, 3.43, 21.642], [4.074, 6.859, 16.165], [6.689, 6.935, 21.84], [1.768, 5.181, 23.651], [10.825, 8.684, 22.124], [5.58, 5.181, 22.127], [10.636, 8.763, 20.038], [4.299, 1.838, 15.296], [3.115, 8.544, 16.528], [9.411, 10.434, 21.637], [4.967, 3.297, 17.749], [5.461, 0.249, 17.649], [7.015, 8.683, 23.654], [10.588, 1.653, 20.016], [8.164, 6.625, 16.343], [1.762, 1.687, 23.652], [7.849, 6.25, 19.196], [1.216, 4.952, 17.953], [2.945, 8.64, 19.27], [4.208, 5.183, 23.596], [9.454, 1.679, 23.597], [7.508, 6.456, 12.085], [0.353, 0.243, 14.124], [1.112, 8.764, 12.126], [9.73, 4.837, 13.866], [3.903, 5.636, 12.765], [2.276, 1.678, 13.907], [3.869, 3.272, 16.294], [3.567, 8.546, 12.74], [9.981, 6.935, 16.384], [1.498, 8.748, 14.213], [8.458, 8.708, 18.588], [8.422, 4.35, 15.616], [2.273, 3.761, 19.189], [2.12, 3.082, 16.735], [5.292, 8.844, 13.316], [7.295, 7.341, 17.84], [6.283, 1.945, 13.846], [10.485, 3.171, 17.975], [5.0, 5.196, 20.012], [5.666, 10.376, 14.327]]}, "notes_on_the_results": {"known_limit": "Where our DFT code holds a lanthanide's 4f shell in the core, it uses pslibrary's PAW files with an added f projector. That projector was set by agreement with VASP, so a repeat in VASP isn't wholly independent. "}, "run_times": ["melt and quench of 2 cells with the learned potential PET-MAD, 64 runs (164 atoms): 2,379 to 7,115 s each on 4 vCPUs (AMD EPYC, Intel Xeon).", "r²SCAN relaxation in our DFT code, 128 runs (164 atoms): 133 to 1,207 s each on 16 vCPUs (AMD EPYC, Intel Xeon).", "HSE06 single point in our DFT code, 4 runs (164 atoms): 446 to 975 s each on 16 vCPUs (AMD EPYC, Intel Xeon)."]}